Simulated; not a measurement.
{"series": "Adatoms on Cu(100) with W in a quarter of its top layer", "what_changes": "the adatom", "about": "These values are gathered from the members' own records, and the series may have further members that aren't given here. A pair of members is compared in the methods that have both. The methods disagree on it if two put it in opposite orders, each by more than any stated margin, and it's otherwise too close to tell if one is within that margin. Signs are counted likewise. A percentage is null where the mean size is within the margin. Agreement between methods doesn't show that they're right.", "quantities": [{"quantity": "barrier for hopping, in the easiest direction, in eV", "methods_and_checks": ["Plane-wave PAW in the DFT code. Sites and paths were searched on a learned potential that was corrected to each member's first method, and were converged in every semilocal one, while any hybrid's values are single points. A barrier for hopping is the highest saddle on the lowest route that was found from the adatom's lowest site to a copy of it, less that site's energy. On flat faces, mostly of metals, r²SCAN+rVV10's barriers have a median error of 26% against 87 measurements, which misses our mark of 20%. No strained, capped, alloyed or partly covered metal was among them."], "members": [{"member": "Co", "note": "Its own record lists a doubt, and the adatom is only metastable on the surface. A rearranged structure has an adsorption energy of -5.61 eV in PBEsol. In PBEsol, r²SCAN+rVV10 and RPBE its slab has a lower, reconstructed top layer, from which any adsorption energy counts.", "PBEsol": 0.646, "r²SCAN+rVV10": 0.525, "RPBE": 0.483}, {"member": "Cu", "note": "Its own record lists a doubt.", "PBEsol": 0.528, "r²SCAN+rVV10": 0.527, "RPBE": 0.483}], "agreement": {"margin": 0.02, "all methods": {"on_each_member's_sign": {"agree": 2, "disagree": 0}, "on_each_pair's_order": {"agree": 0, "disagree": 0, "too_close_to_tell": 1}}, "r²SCAN+rVV10 against PBEsol": {"on_each_member's_sign": {"agree": 2, "disagree": 0}, "on_each_pair's_order": {"agree": 0, "disagree": 0, "too_close_to_tell": 1}, "mean_difference": -0.061, "mean_absolute_difference_as_percent_of_the_mean_size": 10.4, "mean_absolute_difference_in_changes_between_members_as_percent_of_their_mean_size": 101.7}, "RPBE against PBEsol": {"on_each_member's_sign": {"agree": 2, "disagree": 0}, "on_each_pair's_order": {"agree": 0, "disagree": 0, "too_close_to_tell": 1}, "mean_difference": -0.104, "mean_absolute_difference_as_percent_of_the_mean_size": 17.7, "mean_absolute_difference_in_changes_between_members_as_percent_of_their_mean_size": 100.0}}}, {"quantity": "adsorption energy, in eV", "methods_and_checks": ["Plane-wave PAW in the DFT code. Sites and paths were searched on a learned potential that was corrected to each member's first method, and were converged in every semilocal one, while any hybrid's values are single points. An adsorption energy is from the clean slab and the free atom, and is negative where the atom binds. Against 26 measured adsorption energies of metal atoms, nearly all on metals, r²SCAN+rVV10's median error is 26% (0.53 eV; always guessing the measured median gives 15%), and it binds too strongly in 21. That misses our mark of 10%."], "members": [{"member": "Co", "note": "Its own record lists a doubt, and the adatom is only metastable on the surface. A rearranged structure has an adsorption energy of -5.61 eV in PBEsol. In PBEsol, r²SCAN+rVV10 and RPBE its slab has a lower, reconstructed top layer, from which any adsorption energy counts.", "PBEsol": -5.205, "r²SCAN+rVV10": -4.248, "RPBE": -3.887}, {"member": "Cu", "note": "Its own record lists a doubt.", "PBEsol": -3.786, "r²SCAN+rVV10": -3.785, "RPBE": -2.908}, {"member": "Mo", "note": "Its own record lists a doubt, and the adatom is only metastable on the surface. A rearranged structure has an adsorption energy of -6.72 eV in PBEsol. In PBEsol, r²SCAN+rVV10 and RPBE its slab has a lower, reconstructed top layer, from which any adsorption energy counts.", "PBEsol": -5.857, "r²SCAN+rVV10": -4.68, "RPBE": -4.565}, {"member": "Ru", "note": "Its own record lists a doubt, and the adatom is only metastable on the surface. A rearranged structure has an adsorption energy of -7.88 eV in PBEsol. In PBEsol, r²SCAN+rVV10 and RPBE its slab has a lower, reconstructed top layer, from which any adsorption energy counts.", "PBEsol": -7.051, "r²SCAN+rVV10": -6.015, "RPBE": -5.601}, {"member": "W", "note": "Its own record lists a doubt, and the adatom is only metastable on the surface. A rearranged structure has an adsorption energy of -8.49 eV in PBEsol. In PBEsol, r²SCAN+rVV10 and RPBE its slab has a lower, reconstructed top layer, from which any adsorption energy counts.", "PBEsol": -7.072, "r²SCAN+rVV10": -6.082, "RPBE": -5.717}], "agreement": {"margin": 0.02, "all methods": {"on_each_member's_sign": {"agree": 5, "disagree": 0}, "on_each_pair's_order": {"agree": 10, "disagree": 0}}, "r²SCAN+rVV10 against PBEsol": {"on_each_member's_sign": {"agree": 5, "disagree": 0}, "on_each_pair's_order": {"agree": 10, "disagree": 0}, "mean_difference": 0.832, "mean_absolute_difference_as_percent_of_the_mean_size": 14.4, "mean_absolute_difference_in_changes_between_members_as_percent_of_their_mean_size": 28.9}, "RPBE against PBEsol": {"on_each_member's_sign": {"agree": 5, "disagree": 0}, "on_each_pair's_order": {"agree": 10, "disagree": 0}, "mean_difference": 1.26, "mean_absolute_difference_as_percent_of_the_mean_size": 21.7, "mean_absolute_difference_in_changes_between_members_as_percent_of_their_mean_size": 14.3}}}]}